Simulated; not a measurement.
{"pair": "Ne–Sb", "atomic_numbers": [10, 51], "series": ["Short-range repulsion between Ne and another atom", "Short-range repulsion between Sb and another atom"], "about": "The energy of two neutral atoms as they're pushed together, over that of the separate atoms in the same method. It sets how an ion scatters and slows in plasma etching, sputtering and implantation. Each value is that of the lowest electronic state found with the nuclei at rest. A real collision can be too fast to stay in that state, and can eject electrons, and in a solid the neighbours change the last few eV.", "method": "All-electron calculations in PySCF, spin-unrestricted, with scalar relativity (spin-free X2C), Gaussian nuclei, density fitting and no spin–orbit coupling. The basis is Dyall's uncontracted all-electron triple-zeta one, to which we added even-tempered diffuse functions, and d and f functions in its gaps. It has no counterpoise correction. Of the functionals, r²SCAN is the main one, and only ωB97M-V has a term for dispersion.", "search": "At each distance r²SCAN searched the spins and the numbers of filled σ, π, δ and φ orbitals, in the like double-zeta basis, with real orbitals and the symmetry C2v. It moved one electron at a time, tried the neighbouring distances' configurations and orbitals, and tried opposite spins on the two atoms. The other methods ranked up to twelve of its configurations within 2 eV of its lowest, in that basis. Its own lowest few and each of theirs were then run in the triple-zeta basis, where each method gives its lowest. They all start from r²SCAN's orbitals, so they can miss a state that it puts higher or lacks, as where Hartree–Fock would part the two spins further, or slide into another of the same symmetry. No solution's stability was tested, so one may be a saddle point, and too high. For each free atom, up to eight within 2 eV were run in every method. A d-block atom was also run from every high-spin filling of its s and d orbitals, and of their hybrids. Under about 100 eV, Hartree–Fock then made a like search of its own for the pair, and gives the lower of its two results. MP2 and CCSD(T) weren't run on that search's states.", "correlated_methods": "CCSD(T) is unrestricted MP2 in the triple-zeta basis, plus the difference between CCSD(T) and MP2 in the double-zeta one, without its highest empty orbitals. For the pair it's the lowest over the configurations that are lowest in r²SCAN, ωB97M-V or MP2. A run with an amplitude over 0.6 has broken down, and isn't counted, for the pair or for an atom. CCSD(T) also needs the same Hartree–Fock determinant in both bases. So under 100 eV it isn't given where a jump in the difference between their MP2 correlation energies suggests otherwise, as at about 0.2% of points. MP2 and CCSD(T) correlate the outer 31 of the 61 electrons, and are given only at distances where a gap still lies between those and the rest. In MP2 tests of four heavy pairs that freeze shallow shells, that raised the repulsion by up to 4% at 20 to 110 eV, and by up to 16% at a few eV.", "formulas": "ZBL, Kr–C and Molière aren't calculations of this pair. They're the general screened Coulomb formulas that simulators of sputtering and implantation use, with the last two on Firsov's screening length, as in SDTrimSP's manual (Mutzke et al., report IPP 2019-02).", "numerical_checks": "A sample of 89 pairs was searched again, about twice as widely. Atoms with open d shells are the hardest to search, and there is one such atom in 39 of those pairs, and two in 14. Of the sample's 1845 distances, the second search was over 0.05 eV lower at 5 (at worst by 0.08 eV, for Mg–La at 2.2 Å, or 4% of its energy of 2.11 eV), and the first at 4 (at worst by 0.12 eV, for Br–Zr at 2 Å, or 7.1% of its energy of -1.67 eV). At 24 test geometries of 12 pairs, a much finer grid, exact integrals on the same density, and dropping fewer nearly dependent functions each moved r²SCAN's repulsion by at most 0.004 eV, and at most 0.7%.", "lab_check": "This sort of pair hasn't been checked against measurements, which we have only for pairs of noble gases. Pairs of noble gases missed our check against 26 curves of 14 pairs, which were fitted to the scattering of fast beams between 1954 and 1974, and mostly come from one review (Leonas, Sov. Phys. Usp. 15, 266 (1973)). At the middles of those curves, from 0.4 to 78 eV, r²SCAN's closest approach is off by a mean 5.4% (the mark was 5%, the signed mean is +3.7% and the worst 13%), CCSD(T)'s by 5.4% and the ZBL formula's by 9.7%. In its changes between pairs, of a mean 0.61 Å, r²SCAN is off by 21% (the mark was a third), with the right sign in 219 of the 222 over 0.1 Å.", "free_atoms_in_r²SCAN": {"Ne": {"spin": 0, "highest_filled_level_eV": -13.97}, "Sb": {"spin": 3, "highest_filled_level_eV": -5.83}}, "energies_eV": [{"distance_Å": 0.2, "r²SCAN": 9261.3, "LDA": 9245.1, "PBE0": 9258.1, "ωB97M-V": 9261.8, "Hartree–Fock": 9270.4, "MP2": 9266.7, "CCSD(T)": 9267.1, "ZBL": 9269.0, "Kr–C": 9055.1, "Molière": 8793.8}, {"distance_Å": 0.25, "r²SCAN": 5700.9, "LDA": 5687.4, "PBE0": 5698.5, "ωB97M-V": 5701.3, "Hartree–Fock": 5708.1, "MP2": 5704.2, "CCSD(T)": 5704.5, "ZBL": 5733.6, "Kr–C": 5641.1, "Molière": 5596.8}, {"distance_Å": 0.3, "r²SCAN": 3762.8, "LDA": 3750.6, "PBE0": 3761.0, "ωB97M-V": 3763.5, "Hartree–Fock": 3770.5, "MP2": 3765.7, "CCSD(T)": 3766.2, "ZBL": 3752.7, "Kr–C": 3718.8, "Molière": 3804.0}, {"distance_Å": 0.35, "r²SCAN": 2625.4, "LDA": 2614.4, "PBE0": 2623.9, "ωB97M-V": 2626.3, "Hartree–Fock": 2633.5, "MP2": 2628.5, "CCSD(T)": 2629.0, "ZBL": 2561.1, "Kr–C": 2551.7, "Molière": 2706.7}, {"distance_Å": 0.4, "r²SCAN": 1882.7, "LDA": 1873.2, "PBE0": 1881.5, "ωB97M-V": 1883.6, "Hartree–Fock": 1890.2, "MP2": 1885.7, "CCSD(T)": 1886.0, "ZBL": 1806.0, "Kr–C": 1804.9, "Molière": 1989.7}, {"distance_Å": 0.45, "r²SCAN": 1362.9, "LDA": 1354.7, "PBE0": 1361.8, "ωB97M-V": 1363.6, "Hartree–Fock": 1369.1, "MP2": 1365.3, "CCSD(T)": 1365.5, "ZBL": 1307.6, "Kr–C": 1308.0, "Molière": 1497.8}, {"distance_Å": 0.5, "r²SCAN": 1000.5, "LDA": 993.4, "PBE0": 999.5, "ωB97M-V": 1001.1, "Hartree–Fock": 1005.9, "MP2": 1002.5, "CCSD(T)": 1002.6, "ZBL": 967.5, "Kr–C": 967.2, "Molière": 1147.6}, {"distance_Å": 0.6, "r²SCAN": 569.2, "LDA": 563.7, "PBE0": 568.4, "ωB97M-V": 569.7, "Hartree–Fock": 573.5, "MP2": 570.7, "CCSD(T)": 570.8, "ZBL": 557.5, "Kr–C": 555.1, "Molière": 699.3}, {"distance_Å": 0.7, "r²SCAN": 347.2, "LDA": 342.8, "PBE0": 346.5, "ωB97M-V": 347.6, "Hartree–Fock": 350.7, "MP2": 348.4, "CCSD(T)": 348.4, "ZBL": 338.4, "Kr–C": 335.2, "Molière": 440.9}, {"distance_Å": 0.8, "r²SCAN": 222.9, "LDA": 219.0, "PBE0": 222.3, "ωB97M-V": 223.3, "Hartree–Fock": 226.3, "MP2": 223.7, "CCSD(T)": 223.9, "ZBL": 213.5, "Kr–C": 210.4, "Molière": 284.4}, {"distance_Å": 0.9, "r²SCAN": 143.5, "LDA": 140.1, "PBE0": 143.0, "ωB97M-V": 143.7, "Hartree–Fock": 146.7, "MP2": 143.8, "CCSD(T)": 144.1, "ZBL": 138.7, "Kr–C": 136.1, "Molière": 186.6}, {"distance_Å": 1.0, "r²SCAN": 89.97, "LDA": 87.42, "PBE0": 89.67, "ωB97M-V": 90.1, "Hartree–Fock": 92.15, "MP2": 90.27, "CCSD(T)": 90.35, "ZBL": 92.35, "Kr–C": 90.04, "Molière": 124.0}, {"distance_Å": 1.1, "r²SCAN": 56.39, "LDA": 54.46, "PBE0": 56.21, "ωB97M-V": 56.48, "Hartree–Fock": 57.9, "MP2": 56.67, "CCSD(T)": 56.62, "ZBL": 62.74, "Kr–C": 60.64, "Molière": 83.2}, {"distance_Å": 1.2, "r²SCAN": 35.73, "LDA": 34.2, "PBE0": 35.64, "ωB97M-V": 35.79, "Hartree–Fock": 36.89, "MP2": 36.02, "CCSD(T)": 35.91, "ZBL": 43.39, "Kr–C": 41.41, "Molière": 56.32}, {"distance_Å": 1.3, "r²SCAN": 23.05, "LDA": 21.79, "PBE0": 23.02, "ωB97M-V": 23.07, "Hartree–Fock": 24.04, "MP2": 23.35, "CCSD(T)": 23.22, "ZBL": 30.49, "Kr–C": 28.59, "Molière": 38.39}, {"distance_Å": 1.4, "r²SCAN": 15.22, "LDA": 14.14, "PBE0": 15.21, "ωB97M-V": 15.2, "Hartree–Fock": 16.12, "MP2": 15.54, "CCSD(T)": 15.38, "ZBL": 21.73, "Kr–C": 19.91, "Molière": 26.32}, {"distance_Å": 1.5, "r²SCAN": 10.33, "LDA": 9.375, "PBE0": 10.33, "ωB97M-V": 10.27, "Hartree–Fock": 11.19, "MP2": 10.65, "CCSD(T)": 10.49, "ZBL": 15.7, "Kr–C": 13.97, "Molière": 18.14}, {"distance_Å": 1.6, "r²SCAN": 7.236, "LDA": 6.377, "PBE0": 7.245, "ωB97M-V": 7.145, "Hartree–Fock": 8.077, "MP2": 7.566, "CCSD(T)": 7.4, "ZBL": 11.49, "Kr–C": 9.856, "Molière": 12.56}, {"distance_Å": 1.8, "r²SCAN": 3.98, "LDA": 3.251, "PBE0": 3.979, "ωB97M-V": 3.831, "Hartree–Fock": 4.779, "MP2": 4.304, "CCSD(T)": 4.131, "ZBL": 6.354, "Kr–C": 4.975, "Molière": 6.088}, {"distance_Å": 2.0, "r²SCAN": 2.449, "LDA": 1.969, "PBE0": 2.468, "ωB97M-V": 2.406, "Hartree–Fock": 2.916, "MP2": 2.574, "CCSD(T)": 2.584, "ZBL": 3.653, "Kr–C": 2.548, "Molière": 2.988}, {"distance_Å": 2.2, "r²SCAN": 1.362, "LDA": 1.029, "PBE0": 1.376, "ωB97M-V": 1.384, "Hartree–Fock": 1.717, "MP2": 1.444, "CCSD(T)": 1.459, "ZBL": 2.168, "Kr–C": 1.319, "Molière": 1.481}, {"distance_Å": 2.4, "r²SCAN": 0.745, "LDA": 0.501, "PBE0": 0.758, "ωB97M-V": 0.756, "Hartree–Fock": 1.003, "MP2": 0.799, "CCSD(T)": 0.813, "ZBL": 1.321, "Kr–C": 0.689, "Molière": 0.74}, {"distance_Å": 2.6, "r²SCAN": 0.398, "LDA": 0.223, "PBE0": 0.411, "ωB97M-V": 0.405, "Hartree–Fock": 0.581, "MP2": 0.434, "CCSD(T)": 0.444, "ZBL": 0.821, "Kr–C": 0.363, "Molière": 0.373}, {"distance_Å": 2.8, "r²SCAN": 0.207, "LDA": 0.082, "PBE0": 0.218, "ωB97M-V": 0.212, "Hartree–Fock": 0.333, "MP2": 0.23, "CCSD(T)": 0.237, "ZBL": 0.519, "Kr–C": 0.192, "Molière": 0.189}, {"distance_Å": 3.0, "r²SCAN": 0.103, "LDA": 0.014, "PBE0": 0.112, "ωB97M-V": 0.107, "Hartree–Fock": 0.19, "MP2": 0.118, "CCSD(T)": 0.123, "ZBL": 0.332, "Kr–C": 0.102, "Molière": 0.096}, {"distance_Å": 3.25, "r²SCAN": 0.039, "LDA": -0.019, "PBE0": 0.046, "ωB97M-V": 0.042, "Hartree–Fock": 0.093, "MP2": 0.047, "CCSD(T)": 0.051, "ZBL": 0.192, "Kr–C": 0.047, "Molière": 0.042}], "closest_approach": {"about": "The turning point of a head-on collision with that energy in the centre-of-mass frame, by interpolating each method's energies.", "values": [{"energy_eV": 1, "distance_Å": {"r²SCAN": 2.303, "LDA": 2.208, "PBE0": 2.307, "ωB97M-V": 2.309, "Hartree–Fock": 2.401, "MP2": 2.325, "CCSD(T)": 2.33, "ZBL": 2.516, "Kr–C": 2.285, "Molière": 2.313}, "formulas'_errors_in_%_of_r²SCAN's_distance": {"ZBL": 9.2, "Kr–C": -0.8, "Molière": 0.4}, "of_the_methods_but_Hartree–Fock": {"spread_in_%_of_r²SCAN's_distance": 5.3, "against_ZBL": "all stop the atoms closer together"}}, {"energy_eV": 3, "distance_Å": {"r²SCAN": 1.917, "LDA": 1.829, "PBE0": 1.919, "ωB97M-V": 1.904, "Hartree–Fock": 1.989, "MP2": 1.942, "CCSD(T)": 1.938, "ZBL": 2.074, "Kr–C": 1.951, "Molière": 1.999}, "formulas'_errors_in_%_of_r²SCAN's_distance": {"ZBL": 8.2, "Kr–C": 1.8, "Molière": 4.3}, "of_the_methods_but_Hartree–Fock": {"spread_in_%_of_r²SCAN's_distance": 5.8, "against_ZBL": "all stop the atoms closer together"}}, {"energy_eV": 10, "distance_Å": {"r²SCAN": 1.509, "LDA": 1.484, "PBE0": 1.509, "ωB97M-V": 1.507, "Hartree–Fock": 1.533, "MP2": 1.518, "CCSD(T)": 1.513, "ZBL": 1.646, "Kr–C": 1.596, "Molière": 1.663}, "formulas'_errors_in_%_of_r²SCAN's_distance": {"ZBL": 9.1, "Kr–C": 5.8, "Molière": 10.2}, "of_the_methods_but_Hartree–Fock": {"spread_in_%_of_r²SCAN's_distance": 2.2, "against_ZBL": "all stop the atoms closer together"}}, {"energy_eV": 30, "distance_Å": {"r²SCAN": 1.239, "LDA": 1.229, "PBE0": 1.239, "ωB97M-V": 1.24, "Hartree–Fock": 1.248, "MP2": 1.242, "CCSD(T)": 1.241, "ZBL": 1.305, "Kr–C": 1.287, "Molière": 1.365}, "formulas'_errors_in_%_of_r²SCAN's_distance": {"ZBL": 5.3, "Kr–C": 3.8, "Molière": 10.2}, "of_the_methods_but_Hartree–Fock": {"spread_in_%_of_r²SCAN's_distance": 1.0, "against_ZBL": "all stop the atoms closer together"}}, {"energy_eV": 100, "distance_Å": {"r²SCAN": 0.977, "LDA": 0.972, "PBE0": 0.977, "ωB97M-V": 0.978, "Hartree–Fock": 0.982, "MP2": 0.978, "CCSD(T)": 0.978, "ZBL": 0.98, "Kr–C": 0.974, "Molière": 1.054}, "formulas'_errors_in_%_of_r²SCAN's_distance": {"ZBL": 0.3, "Kr–C": -0.3, "Molière": 7.8}, "of_the_methods_but_Hartree–Fock": {"spread_in_%_of_r²SCAN's_distance": 0.7, "against_ZBL": "all stop the atoms closer together"}}, {"energy_eV": 300, "distance_Å": {"r²SCAN": 0.732, "LDA": 0.729, "PBE0": 0.732, "ωB97M-V": 0.733, "Hartree–Fock": 0.735, "MP2": 0.733, "CCSD(T)": 0.733, "ZBL": 0.725, "Kr–C": 0.723, "Molière": 0.788}, "formulas'_errors_in_%_of_r²SCAN's_distance": {"ZBL": -0.9, "Kr–C": -1.2, "Molière": 7.6}, "of_the_methods_but_Hartree–Fock": {"spread_in_%_of_r²SCAN's_distance": 0.5, "against_ZBL": "all stop the atoms farther apart"}}, {"energy_eV": 1000, "distance_Å": {"r²SCAN": 0.5, "LDA": 0.4989, "PBE0": 0.4999, "ωB97M-V": 0.5, "Hartree–Fock": 0.501, "MP2": 0.5, "CCSD(T)": 0.5, "ZBL": 0.4943, "Kr–C": 0.4943, "Molière": 0.527}, "formulas'_errors_in_%_of_r²SCAN's_distance": {"ZBL": -1.1, "Kr–C": -1.2, "Molière": 5.4}, "of_the_methods_but_Hartree–Fock": {"spread_in_%_of_r²SCAN's_distance": 0.3, "against_ZBL": "all stop the atoms farther apart"}}, {"energy_eV": 3000, "distance_Å": {"r²SCAN": 0.3309, "LDA": 0.3303, "PBE0": 0.3308, "ωB97M-V": 0.3309, "Hartree–Fock": 0.3312, "MP2": 0.331, "CCSD(T)": 0.331, "ZBL": 0.3287, "Kr–C": 0.328, "Molière": 0.3343}, "formulas'_errors_in_%_of_r²SCAN's_distance": {"ZBL": -0.7, "Kr–C": -0.9, "Molière": 1.0}, "of_the_methods_but_Hartree–Fock": {"spread_in_%_of_r²SCAN's_distance": 0.2, "against_ZBL": "all stop the atoms farther apart"}}]}, "momentum_transfer_cross_section": {"about": "The classical scattering integral of 1 − cos θ over the impact area, at that energy in the centre-of-mass frame, by our own quadrature. A calculated curve counts only where it's positive, so the pair's attraction is left out. The nuclear stopping is the energy that the moving atom loses to one at rest, integrated over the impact area, and so is that area times half its loss in a head-on collision. It's for the elements' mean masses, and leaves out electronic stopping.", "values": [{"energy_eV": 100, "area_Å²": {"r²SCAN": 3.46, "LDA": 3.42, "PBE0": 3.45, "ωB97M-V": 3.46, "Hartree–Fock": 3.48, "MP2": 3.46, "CCSD(T)": 3.46, "ZBL": 3.61, "Kr–C": 3.56, "Molière": 4.11}, "formulas'_errors_in_%_of_r²SCAN's_area": {"ZBL": 4.4, "Kr–C": 3.0, "Molière": 19.0}, "nuclear_stopping": {"Ne on Sb": {"energy_in_the_laboratory_eV": 117, "eV_Å²": {"r²SCAN": 98.3, "ZBL": 103.0}}, "Sb on Ne": {"energy_in_the_laboratory_eV": 703, "eV_Å²": {"r²SCAN": 593.0, "ZBL": 619.0}}}}, {"energy_eV": 300, "area_Å²": {"r²SCAN": 2.09, "LDA": 2.07, "PBE0": 2.09, "ωB97M-V": 2.09, "Hartree–Fock": 2.11, "MP2": 2.09, "CCSD(T)": 2.1, "ZBL": 2.05, "Kr–C": 2.03, "Molière": 2.41}, "formulas'_errors_in_%_of_r²SCAN's_area": {"ZBL": -2.2, "Kr–C": -2.8, "Molière": 15.1}, "nuclear_stopping": {"Ne on Sb": {"energy_in_the_laboratory_eV": 350, "eV_Å²": {"r²SCAN": 178.0, "ZBL": 174.0}}, "Sb on Ne": {"energy_in_the_laboratory_eV": 2110, "eV_Å²": {"r²SCAN": 1080.0, "ZBL": 1050.0}}}}, {"energy_eV": 1000, "area_Å²": {"r²SCAN": 1.02, "LDA": 1.01, "PBE0": 1.02, "ωB97M-V": 1.02, "Hartree–Fock": 1.02, "MP2": 1.02, "CCSD(T)": 1.02, "ZBL": 0.996, "Kr–C": 0.994, "Molière": 1.16}, "formulas'_errors_in_%_of_r²SCAN's_area": {"ZBL": -2.1, "Kr–C": -2.2, "Molière": 14.2}, "nuclear_stopping": {"Ne on Sb": {"energy_in_the_laboratory_eV": 1166, "eV_Å²": {"r²SCAN": 289.0, "ZBL": 283.0}}, "Sb on Ne": {"energy_in_the_laboratory_eV": 7034, "eV_Å²": {"r²SCAN": 1740.0, "ZBL": 1710.0}}}}, {"energy_eV": 3000, "area_Å²": {"r²SCAN": 0.478, "LDA": 0.476, "PBE0": 0.477, "ωB97M-V": 0.478, "Hartree–Fock": 0.479, "MP2": 0.478, "CCSD(T)": 0.478, "ZBL": 0.465, "Kr–C": 0.464, "Molière": 0.507}, "formulas'_errors_in_%_of_r²SCAN's_area": {"ZBL": -2.7, "Kr–C": -2.7, "Molière": 6.1}, "nuclear_stopping": {"Ne on Sb": {"energy_in_the_laboratory_eV": 3497, "eV_Å²": {"r²SCAN": 407.0, "ZBL": 396.0}}, "Sb on Ne": {"energy_in_the_laboratory_eV": 21101, "eV_Å²": {"r²SCAN": 2460.0, "ZBL": 2390.0}}}}]}, "electronic_states": {"about": "In r²SCAN. The screening is the energy as a share of the bare nuclei's repulsion. The spin is the excess of electrons with one spin over those with the other, or 2S. Where S² is well over S(S + 1), the determinant mixes several spin states, and its spin needn't be the true ground state's. Other methods' spins are given where their lowest configuration's differs. A dipole is positive if the second atom's end is. The next configuration's energy is over the lowest's, and is given only where one that was run lies within 1 eV. It has to differ in its numbers of σ, π, δ or φ electrons, or of doubly filled orbitals.", "values": [{"distance_Å": 0.2, "screening": 0.252, "electrons": "25 σ, 28 π, 8 δ", "spin": 1, "S²": 0.75, "highest_filled_level_eV": -2.51, "dipole_D": 4.01, "next_configuration_eV": 0.19, "starts_tried": 7}, {"distance_Å": 0.25, "screening": 0.194, "electrons": "25 σ, 28 π, 8 δ", "spin": 1, "S²": 0.75, "highest_filled_level_eV": -2.69, "dipole_D": 3.75, "next_configuration_eV": 0.2, "starts_tried": 8}, {"distance_Å": 0.3, "screening": 0.154, "electrons": "25 σ, 28 π, 8 δ", "spin": 1, "S²": 0.75, "highest_filled_level_eV": -3.46, "dipole_D": 1.89, "starts_tried": 6}, {"distance_Å": 0.35, "screening": 0.125, "electrons": "25 σ, 28 π, 8 δ", "spin": 1, "S²": 0.76, "highest_filled_level_eV": -5.2, "dipole_D": 0.17, "starts_tried": 5}, {"distance_Å": 0.4, "screening": 0.103, "electrons": "25 σ, 28 π, 8 δ", "spin": 1, "S²": 0.76, "highest_filled_level_eV": -5.7, "dipole_D": 0.19, "starts_tried": 5}, {"distance_Å": 0.45, "screening": 0.0835, "electrons": "25 σ, 28 π, 8 δ", "spin": 1, "S²": 0.76, "highest_filled_level_eV": -5.19, "dipole_D": 0.78, "starts_tried": 5}, {"distance_Å": 0.5, "screening": 0.0681, "electrons": "25 σ, 28 π, 8 δ", "spin": 1, "S²": 0.76, "highest_filled_level_eV": -4.66, "dipole_D": 1.56, "starts_tried": 5}, {"distance_Å": 0.6, "screening": 0.0465, "electrons": "25 σ, 28 π, 8 δ", "spin": 1, "S²": 0.76, "highest_filled_level_eV": -4.27, "dipole_D": 1.93, "starts_tried": 5}, {"distance_Å": 0.7, "screening": 0.0331, "electrons": "25 σ, 28 π, 8 δ", "spin": 1, "S²": 0.76, "highest_filled_level_eV": -4.34, "dipole_D": -0.18, "starts_tried": 6}, {"distance_Å": 0.8, "screening": 0.0243, "electrons": "25 σ, 28 π, 8 δ", "spin": 1, "S²": 0.75, "highest_filled_level_eV": -5.23, "dipole_D": -3.42, "starts_tried": 8}, {"distance_Å": 0.9, "screening": 0.0176, "electrons": "26 σ, 27 π, 8 δ", "spin": 1, "S²": 0.76, "highest_filled_level_eV": -4.67, "dipole_D": -4.45, "starts_tried": 11}, {"distance_Å": 1.0, "screening": 0.0123, "electrons": "26 σ, 27 π, 8 δ", "spin": 1, "S²": 0.76, "highest_filled_level_eV": -4.15, "dipole_D": -3.97, "starts_tried": 10}, {"distance_Å": 1.1, "screening": 0.00845, "electrons": "26 σ, 27 π, 8 δ", "spin": 1, "S²": 0.76, "highest_filled_level_eV": -3.94, "dipole_D": -3.87, "starts_tried": 9}, {"distance_Å": 1.2, "screening": 0.00584, "electrons": "26 σ, 27 π, 8 δ", "spin": 1, "S²": 0.76, "highest_filled_level_eV": -3.85, "dipole_D": -3.81, "starts_tried": 9}, {"distance_Å": 1.3, "screening": 0.00408, "electrons": "26 σ, 27 π, 8 δ", "spin": 1, "S²": 0.76, "highest_filled_level_eV": -3.82, "dipole_D": -3.68, "starts_tried": 9}, {"distance_Å": 1.4, "screening": 0.0029, "electrons": "26 σ, 27 π, 8 δ", "spin": 1, "S²": 0.76, "highest_filled_level_eV": -3.83, "dipole_D": -3.48, "starts_tried": 9}, {"distance_Å": 1.5, "screening": 0.00211, "electrons": "26 σ, 27 π, 8 δ", "spin": 1, "S²": 0.76, "highest_filled_level_eV": -3.87, "dipole_D": -3.23, "starts_tried": 9}, {"distance_Å": 1.6, "screening": 0.00158, "electrons": "26 σ, 27 π, 8 δ", "spin": 1, "S²": 0.76, "highest_filled_level_eV": -3.91, "dipole_D": -2.93, "next_configuration_eV": 0.89, "starts_tried": 9}, {"distance_Å": 1.8, "screening": 0.000976, "electrons": "26 σ, 27 π, 8 δ", "spin": 1, "S²": 0.76, "highest_filled_level_eV": -4.02, "dipole_D": -2.3, "next_configuration_eV": 0.42, "starts_tried": 9}, {"distance_Å": 2.0, "screening": 0.000667, "electrons": "27 σ, 26 π, 8 δ", "spin": 3, "S²": 3.75, "highest_filled_level_eV": -4.09, "dipole_D": -2.06, "spin_in_other_methods": {"LDA": 1, "ωB97M-V": 1}, "next_configuration_eV": 0.15, "starts_tried": 10}, {"distance_Å": 2.2, "screening": 0.000408, "electrons": "27 σ, 26 π, 8 δ", "spin": 3, "S²": 3.75, "highest_filled_level_eV": -4.6, "dipole_D": -1.57, "next_configuration_eV": 0.65, "starts_tried": 11}, {"distance_Å": 2.4, "screening": 0.000243, "electrons": "27 σ, 26 π, 8 δ", "spin": 3, "S²": 3.75, "highest_filled_level_eV": -5.02, "dipole_D": -1.12, "starts_tried": 11}, {"distance_Å": 2.6, "screening": 0.000141, "electrons": "27 σ, 26 π, 8 δ", "spin": 3, "S²": 3.75, "highest_filled_level_eV": -5.31, "dipole_D": -0.78, "starts_tried": 11}, {"distance_Å": 2.8, "screening": 7.88e-05, "electrons": "27 σ, 26 π, 8 δ", "spin": 3, "S²": 3.75, "highest_filled_level_eV": -5.51, "dipole_D": -0.52, "starts_tried": 11}, {"distance_Å": 3.0, "screening": 4.21e-05, "electrons": "27 σ, 26 π, 8 δ", "spin": 3, "S²": 3.75, "highest_filled_level_eV": -5.63, "dipole_D": -0.34, "starts_tried": 11}, {"distance_Å": 3.25, "screening": 1.72e-05, "electrons": "27 σ, 26 π, 8 δ", "spin": 3, "S²": 3.75, "highest_filled_level_eV": -5.73, "dipole_D": -0.19, "starts_tried": 11}]}, "convergence_with_the_basis": [{"distance_Å": 0.35, "r²SCAN_eV": {"double_zeta": 2653.7, "triple_zeta": 2625.4, "quadruple_zeta": 2621.0}, "triple_over_quadruple_in_%": 0.2}, {"distance_Å": 0.7, "r²SCAN_eV": {"double_zeta": 352.8, "triple_zeta": 347.2, "quadruple_zeta": 346.4}, "triple_over_quadruple_in_%": 0.2}, {"distance_Å": 1.2, "r²SCAN_eV": {"double_zeta": 36.1, "triple_zeta": 35.73, "quadruple_zeta": 35.67}, "triple_over_quadruple_in_%": 0.2}, {"distance_Å": 2.0, "r²SCAN_eV": {"double_zeta": 2.481, "triple_zeta": 2.449, "quadruple_zeta": 2.441}, "triple_over_quadruple_in_%": 0.3}], "against_VASP": {"about": "How close VASP's PAW files can come. These are other runs than those above: r²SCAN without spin and with Fermi smearing of 0.3 eV, for the pair and its atoms, so that both codes treat spin and occupations alike. The values are free energies. VASP had its PBE-made files, a cubic box of 11 Å and the stated cutoff. Its error is against PySCF with all electrons, and includes those of its frozen cores, its overlapping spheres, its cutoff and its box, and that of PySCF's basis. The box's reached 3.5% in tests with Cs, at 3 eV. VASP's error is given as a percentage only where the all-electron repulsion is over 3 eV. A null is a run that didn't converge or finish, as VASP's may not where its spheres overlap far.", "values": [{"distance_Å": 0.8, "all_electrons_eV": 222.3, "VASP_eV": {"Ne and Sb at 400 eV": 97.61, "Ne_GW and Sb_sv_GW at 900 eV": 247.9}, "error_in_%": {"Ne and Sb at 400 eV": -56.1, "Ne_GW and Sb_sv_GW at 900 eV": 11.5}}, {"distance_Å": 0.9, "all_electrons_eV": 142.5, "VASP_eV": {"Ne and Sb at 400 eV": 68.13, "Ne_GW and Sb_sv_GW at 900 eV": 146.1}, "error_in_%": {"Ne and Sb at 400 eV": -52.2, "Ne_GW and Sb_sv_GW at 900 eV": 2.5}}, {"distance_Å": 1.0, "all_electrons_eV": 88.98, "VASP_eV": {"Ne and Sb at 400 eV": 50.16, "Ne_GW and Sb_sv_GW at 900 eV": 89.09}, "error_in_%": {"Ne and Sb at 400 eV": -43.6, "Ne_GW and Sb_sv_GW at 900 eV": 0.1}}, {"distance_Å": 1.1, "all_electrons_eV": 55.39, "VASP_eV": {"Ne and Sb at 400 eV": 37.68, "Ne_GW and Sb_sv_GW at 900 eV": 55.56}, "error_in_%": {"Ne and Sb at 400 eV": -32.0, "Ne_GW and Sb_sv_GW at 900 eV": 0.3}}, {"distance_Å": 1.2, "all_electrons_eV": 34.72, "VASP_eV": {"Ne and Sb at 400 eV": 27.98, "Ne_GW and Sb_sv_GW at 900 eV": 34.97}, "error_in_%": {"Ne and Sb at 400 eV": -19.4, "Ne_GW and Sb_sv_GW at 900 eV": 0.7}}, {"distance_Å": 1.3, "all_electrons_eV": 22.04, "VASP_eV": {"Ne and Sb at 400 eV": 20.16, "Ne_GW and Sb_sv_GW at 900 eV": 22.21}, "error_in_%": {"Ne and Sb at 400 eV": -8.6, "Ne_GW and Sb_sv_GW at 900 eV": 0.8}}, {"distance_Å": 1.4, "all_electrons_eV": 14.21, "VASP_eV": {"Ne and Sb at 400 eV": 13.98, "Ne_GW and Sb_sv_GW at 900 eV": 14.32}, "error_in_%": {"Ne and Sb at 400 eV": -1.6, "Ne_GW and Sb_sv_GW at 900 eV": 0.8}}, {"distance_Å": 1.5, "all_electrons_eV": 9.318, "VASP_eV": {"Ne and Sb at 400 eV": 9.427, "Ne_GW and Sb_sv_GW at 900 eV": 9.386}, "error_in_%": {"Ne and Sb at 400 eV": 1.2, "Ne_GW and Sb_sv_GW at 900 eV": 0.7}}, {"distance_Å": 1.6, "all_electrons_eV": 6.228, "VASP_eV": {"Ne and Sb at 400 eV": 6.285, "Ne_GW and Sb_sv_GW at 900 eV": 6.265}, "error_in_%": {"Ne and Sb at 400 eV": 0.9, "Ne_GW and Sb_sv_GW at 900 eV": 0.6}}, {"distance_Å": 1.8, "all_electrons_eV": 2.973, "VASP_eV": {"Ne and Sb at 400 eV": 2.928, "Ne_GW and Sb_sv_GW at 900 eV": 2.979}}, {"distance_Å": 2.0, "all_electrons_eV": 1.578, "VASP_eV": {"Ne and Sb at 400 eV": 1.544, "Ne_GW and Sb_sv_GW at 900 eV": 1.577}}]}, "run_times": ["a free atom's levels in PySCF, in r²SCAN and then Hartree–Fock, to choose its frozen core, 2 runs (1 atoms): 2 to 17 s each on 16 vCPUs (AMD EPYC).", "all-electron runs of a free atom in PySCF: a search of its configurations in r²SCAN, and then LDA, PBE0, ωB97M-V, Hartree–Fock, MP2 and CCSD(T), 2 runs (1 atoms): 15 to 54 s each on 16 vCPUs (AMD EPYC).", "all-electron runs of the pair at each distance in PySCF: a search of its configurations in r²SCAN, and then LDA, PBE0, ωB97M-V, Hartree–Fock, MP2 and CCSD(T) (2 atoms): 1,370 s on 32 vCPUs (AMD EPYC).", "a search of the pair's configurations, in all-electron Hartree–Fock in PySCF (2 atoms): 291 s on 16 vCPUs (AMD EPYC).", "all-electron r²SCAN single points without spin in PySCF, of the pair and its atoms (2 atoms): 55 s on 16 vCPUs (AMD EPYC)."]}